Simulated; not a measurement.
{"formula": "Ag7SnSe6", "space_group": "R3", "property": "orbital make-up of the electronic states", "method": {"name": "r²SCAN, with Löwdin's projections of the states", "program": "our DFT code", "known_error": "In our tests on 61 crystals, our DFT code and VASP agreed within 0.05 eV on a centre and 1 point on a share nine times in ten, but another choice of orbitals often changes a share by 10 to 60% of itself, and typically moves a centre by 0.1 eV, or by 0.3 for an early metal's d and 0.7 for a metal's p."}, "notes": ["Our DFT code projects the states on free atoms' orbitals, made orthogonal by Löwdin's method, and our own script averages over energy, so counts and shares are approximate.", "A shell's centre is the mean energy of the middle 80% of its filled states, over all its element's atoms, and its marks are the means around their 10% and 90% points. Its count includes its share of the bonds, so a formally empty shell has one too.", "Energies are from the Fermi level, and states are counted down to −12 eV, or −17 for Sn 5s, Sn 5p and Se 4p. A shell may have gaps between its marks, so its centre is a mean and needn't be a level. Weight in a distant band can pull a mark far out, and the centre too.", "Densities of states are of both spins, and are converged to about 5%, except beside narrow peaks and in dips. Those at the Fermi level are averaged over about 0.1 eV, so beside a steep edge they take in its tail.", "The rest of the states lies in shells that aren't named, such as most elements' outer s, or in no orbital, as between the atoms. Most metals' empty p shells aren't projected on, so their neighbours' counts and shares take in part of that weight.", "These states are calculated without spin–orbit coupling, which would split Se 4p and Sn 5p."], "caution": "The crystal's structure or ground state is in some doubt; see the notes after the results.", "structure": {"cell": {"a": 7.32, "c": 20.405}, "sites": [["Ag", "3a", 0, 0, 0], ["Ag", "9b", -0.0038, 0.7629, 0.458], ["Ag", "9b", 0.0033, 0.2395, 0.8845], ["Sn", "3a", 0, 0, 0.6689], ["Se", "9b", 0.0626, 0.7291, 0.258], ["Se", "9b", 0.0642, 0.3312, 0.7463]], "relaxed_in": "r²SCAN", "starting_structure": "a calculated one from the Alexandria database"}, "values": {"filled_shells": {"Ag 4d": {"electrons_per_atom": 9.8, "centre_eV": -3.78, "lower_mark_eV": -4.9, "upper_mark_eV": -2.3}, "Sn 5s": {"electrons_per_atom": 1.4, "centre_eV": -7.42, "lower_mark_eV": -13.0, "upper_mark_eV": -2.9}, "Sn 5p": {"electrons_per_atom": 2.0, "centre_eV": null, "lower_mark_eV": null, "upper_mark_eV": -1.5}, "Se 4p": {"electrons_per_atom": 4.7, "centre_eV": -2.58, "lower_mark_eV": -5.3, "upper_mark_eV": -0.4}}, "states_at_the_fermi_level_per_eV_per_atom": 0.68, "mean_states_per_eV_per_atom_in_ranges_from_the_fermi_level": {"−1.5 to 0 eV": 0.74, "−0.3 to 0 eV": 0.77, "0 to 0.3 eV": 0.25, "0 to 1.5 eV": 0.14}, "shares_at_the_fermi_level_percent": {"Se 4p": 73, "Ag 4d": 22, "Sn 5p": 1, "the rest": 4}, "states_at_the_fermi_level_per_eV_per_atom_of_its_element": {"Ag 4d": 0.29, "Sn 5s": 0.024, "Sn 5p": 0.065, "Se 4p": 1.17}}, "ground_state": {"method": "r²SCAN", "program": "our DFT code", "energy_above_hull_meV_per_atom": 80, "magnetic_order": "none"}, "notes_on_the_results": {"notes": ["Part of Sn 5p lies far down, among the s bands, which pull its lower mark down to −13.0 eV, and can pull its centre too, which comes out at −5.59 eV, so neither is given as a value.", "Within 1.5 eV of the Fermi level the density of states, per eV and atom and averaged over about 0.1 eV, is highest (0.84) at −0.65 eV. Within 1.5 eV of the Fermi level it is lowest (0.004) at +0.35 eV.", "The remaining notes are on the crystal's structure and ground state.", "The crystal's relaxation moved far from the starting structure."]}, "run_times": {"this_property": ["Our DFT code, r²SCAN single point with density of states (14 atoms, 6×6×6 k-mesh, 11×11×11 k-mesh for the density of states): 2.4 min on 16 vCPUs (Intel Xeon)."]}}